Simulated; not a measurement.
{"formula": "KNaOsBr6", "space_group": "P-31c", "property": "magnetic ground state among collinear orders", "method": {"name": "r²SCAN+rVV10", "program": "dft", "known_error": "On insulators without a U in our tests, it told rightly whether a magnet has a net moment or is an antiferromagnet in 124 of 135, missed measured ordered moments by 0.4 μB on average, and gave an order to 9 of 22 that really have none. Its competing phases and elements may have used any of our builds. Put on one zero, their energies agreed within 0.13 meV per atom in nine of ten, but about one magnetic run in fifty ended in another state."}, "notes": ["The moments are spins alone, and a site's is that within a sphere whose radius is about 0.4 of its atom's shortest bond. That holds only a third to three quarters of a 4d or 5d ion's spin.", "The values with spin–orbit coupling rest on a further run, with no atom moved and the spins started along c. All the others leave it out.", "Without a U, the gap in r²SCAN+rVV10 of a compound with moments on an open d shell can be several times too narrow.", "The magnetic orders were compared without spin–orbit coupling, which is strong on Os, and can change which is lowest."], "caution": "Some of these results are doubtful; see the notes after them.", "structure": {"cell": {"a": 7.178, "c": 12.91}, "sites": [["K", "2b", 0, 0, 0], ["Na", "2c", "1/3", "2/3", 0.25], ["Os", "2d", "2/3", "1/3", 0.25], ["Br", "12i", 0.0446, 0.391, 0.6375]], "relaxed_in": "r²SCAN+rVV10", "starting_structure": "a calculated one from the Alexandria database"}, "values": {"magnetic_order": "antiferromagnetic", "kind_of_order_is_decided_in_this_method": true, "net_moment_μB_per_formula_unit": 0.0, "site_moments_μB": {"Os": [1.27, -1.27], "Br": [0.04, -0.04]}, "with_spin_orbit": {"sizes_of_spin_moments_μB": {"Os": 1.15}}, "without_it_on_the_same_k_points": {"sizes_of_spin_moments_μB": {"Os": 1.27}}, "list_of_orders_from_another_structure_or_filling": [{"order": "the ground state's order (spins opposed in 2/3 of the Os–Os pairs at 7.17 Å and half at 7.66 Å)", "energy_meV_per_magnetic_atom": -16.4}, {"order": "spins opposed in 2/3 of the Os–Os pairs at 7.17 Å and 1/3 at 7.66 Å", "energy_meV_per_magnetic_atom": -13.9}, {"order": "spins opposed in 2/3 of the Os–Os pairs at 7.17 Å and 2/3 at 7.66 Å", "energy_meV_per_magnetic_atom": -13.6}, {"order": "parallel spins", "energy_meV_per_magnetic_atom": 0}]}, "ground_state": {"method": "r²SCAN+rVV10", "program": "dft", "energy_above_hull_meV_per_atom": 64}, "notes_on_the_results": {"notes": ["By their coarse meshes of k-points, the list's energies can be several meV off.", "The runs in the list of orders had another structure, spin state or filling of the orbitals than the ground state, so their energies don't measure the coupling of its spins.", "Spins are opposed in 2/3 of the Os–Os pairs at 7.18 Å and in half at 7.67 Å. The spins form (101) layers 0.9 to 4.7 Å apart, two up and two down. With its spins parallel, the net moment is 2.00 μB per formula unit, which counts the spin outside the spheres too.", "This is the lowest state found from seven collinear starts. The list's distances and energies, per Os, are from rougher runs with fewer k-points, on the structure to which parallel spins first relaxed. With the two compared states relaxed and with the full k-points, this state lies 4.4 meV per Os below parallel spins. The list leaves out further states, from +0.9 up.", "Parallel spins gain 20 meV per Os by a distortion that changes the crystal's symmetry, to which an opposed order led, and the comparison allows for that.", "In its magnetic order, a distortion strains the crystal by up to 0.6% and shifts atoms by up to 0.05 Å, which is averaged out in the structure that is given.", "By the formula's charges, its Os has four 5d electrons, and in an octahedron spin–orbit coupling usually leaves such an ion with no moment (J = 0). So the real crystal may well have no moments on Os, and no order of them. In our tests K₂OsBr₆ and Ba₂YIrO₆ kept their moments even with the coupling, though both are really non-magnetic (Warzanowski et al., doi:10.1103/PhysRevB.108.125120, 2023; and Hammerath et al., arXiv:1707.06027, 2017)."]}}